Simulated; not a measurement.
{"formula": "NaVO3", "space_group": "C2/c", "property": "relaxed structure and ground state", "method": {"name": "r²SCAN+rVV10", "program": "dft", "in_general": "The crystal is relaxed with density functional theory in a plane-wave PAW code, using r²SCAN+rVV10, with spin. That is r²SCAN, a meta-GGA functional, with the nonlocal rVV10 term for dispersion forces. DFT starts from a learned potential's guess (PET-MAD or PET-OMat) where that lies near the starting structure, and from the starting structure too where the guess goes far. A few collinear magnetic orders are tried wherever a moment survives, and the relaxation keeps the starting symmetry unless such an order lowers it. All this is at 0 K, for perfectly ordered crystals, without zero-point energy, spin–orbit coupling or a Hubbard U.", "caveats": ["It was published in Cc, but has C2/c within 0.1 Å."]}, "structure": {"cell": {"a": 10.533, "b": 9.252, "c": 5.837, "beta": 109.14}, "sites": [["Na", "4e", 0, 0.0858, 0.25], ["Na", "4e", 0, 0.7105, 0.25], ["V", "8f", 0.208, 0.4085, 0.2371], ["O", "8f", 0.1268, 0.102, 0.6634], ["O", "8f", 0.1446, 0.2468, 0.1695], ["O", "8f", 0.1459, 0.4903, 0.4596]], "relaxed_in": "r²SCAN+rVV10", "starting_structure": "a measured one from the Crystallography Open Database", "before_relaxation": {"space_group": "Cc", "cell": {"a": 10.494, "b": 9.434, "c": 5.863, "beta": 108.8}, "sites": [["Na", "4a", 0, 0.088, 0], ["Na", "4a", 0, 0.295, 0.5], ["V", "4a", 0.2076, 0.4102, 0.9887], ["V", "4a", 0.2925, 0.0897, 0.5109], ["O", "4a", 0.127, 0.099, 0.414], ["O", "4a", 0.143, 0.252, 0.933], ["O", "4a", 0.147, 0.494, 0.213], ["O", "4a", 0.352, 0.008, 0.292], ["O", "4a", 0.356, 0.247, 0.574], ["O", "4a", 0.373, 0.399, 0.085]]}}, "values": {"volume_Å3_per_atom": 13.43, "density_g_per_cm3": 3.01, "formation_energy_eV_per_atom": -2.52, "cohesive_energy_eV_per_atom": 5.44, "band_gap_eV": 3.59, "least_direct_gap_eV": 3.62, "magnetic_order": "none"}, "measured": ["Measured at an unlisted temperature, in space group Cc: a = 10.494 Å, b = 9.434 Å, c = 5.863 Å and β = 108.80° (Ferroelectrics 9, 49, 1975; COD 1536810). The relaxed volume is 2.2% smaller. The relaxed crystal is more symmetric than the measured one: its cell's shape differs by strains of up to 1.2%, and its atoms are displaced by up to 0.09 Å."], "notes_on_the_results": {"notes": ["Relaxed NaVO₃: space group C2/c, 20 atoms in the primitive cell, 13.43 Å³ per atom, 3.01 g/cm³", "The crystal began in space group Cc with 20 atoms in the primitive cell, and ended within 0.03 Å of this higher symmetry.", "Neighbours: Na1 has 6 O (2 at 2.29 and 4 at 2.35 Å) [NaO₆ octahedron, angles 84 to 99°]. Na2 has 6 O (2 at 2.34, 2 at 2.45 and 2 at 2.60 Å). V has 4 O (1 at 1.63, 1 at 1.65 and 2 at 1.80 Å) [VO₄ tetrahedron, uneven bonds, angles 105 to 112°]. O1 has 1 V at 1.65 Å and 3 Na (1 at 2.34 and 2 at 2.35 Å). O2 has 1 V at 1.63 Å and 2 Na at 2.29 and 2.45 Å. O3 has 2 V at 1.80 Å (139° apart) and 1 Na at 2.60 Å. The shortest Na–V distance is 3.16 Å, Na–Na 3.32 Å and V–V 3.37 Å.", "DFT ends in this structure both from the starting structure and from a learned potential's guess.", "Formation energy: −2.520 eV per atom, from bcc Na (space group Im-3m), bcc V (space group Im-3m) and O₂ molecules.", "Cohesive energy: 5.44 eV per atom, from free atoms. The elements' own are Na 1.13, V 4.93, O 2.85. The calculated values leave out spin–orbit coupling, which lowers the cohesive energy of this crystal by 0.01 eV per atom, to 5.43. That estimate has only the changes in the elements' own cohesive energies.", "Magnetism: no moments survive from a start with parallel spins.", "Band gap (r²SCAN+rVV10): 3.59 eV, indirect, from Γ to a point near k = (0.64, 0, −0.19). The least direct gap is 3.62 eV, at a point near k = (0.19, 0, −0.23). Here k is in the reciprocal axes of the conventional cell."]}, "run_times": {"this_calculation": ["r²SCAN+rVV10 single point, 3 runs (20 atoms): from 26 s (144 k-points) to 35 s (36 k-points, spin-polarised) on 4 vCPUs (Intel Xeon), summing to 91 s.", "r²SCAN+rVV10 relaxation, 2 runs (20 atoms): 15 s (30 k-points, 5 steps) and 20 s (36 k-points, 10 steps) on 4 vCPUs (AMD EPYC 9R45).", "r²SCAN+rVV10 single point with band energies (20 atoms, 36 k-points, bands at 88 k-points): 9 s on 16 vCPUs (AMD EPYC).", "r²SCAN+rVV10 single point with band energies, 2 runs (20 atoms, 36 k-points): 14 s (bands at 34 k-points) and 19 s (bands at 33 k-points) on 4 vCPUs (Intel Xeon).", "Together these used 13 vCPU-minutes."]}}